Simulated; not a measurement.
{"formula": "LaAg3Se3", "space_group": "R-3", "property": "spin–orbit splittings at the band edges", "method": {"name": "r²SCAN with spin–orbit coupling", "program": "dft", "known_error": "In our tests on 11 semiconductors with no atom heavier than tellurium, r²SCAN's split-off energies were typically 5% under the measured ones (in Carrier and Wei, arXiv:cond-mat/0403409), while its gaps are usually too narrow, and its spin splittings have had only one test against measurement (Sakano et al., arXiv:1205.3005)."}, "notes": ["The bands, and so the gap, were made self-consistent with spin–orbit coupling, with no atom moved.", "The crystal has an inversion, which with time reversal keeps every level twofold, so no band's spins are split.", "The remaining notes are on the crystal's structure and ground state.", "r²SCAN+rVV10 puts Cu's and Ag's filled d levels too high, so such a compound's gap is typically 0.6 to 1.1 eV too narrow, and can close."], "structure": {"cell": {"a": 7.509, "c": 21.143}, "sites": [["Ag", "18f", 0.0031, 0.3497, 0.3731], ["La", "6c", 0, 0, 0.1664], ["Se", "18f", -0.0064, 0.3338, 0.9101]], "relaxed_in": "r²SCAN+rVV10", "starting_structure": "a calculated one, made by putting other elements into a structure from the Materials Project or the Crystallography Open Database and relaxing it with the learned potential PET-OMat"}, "values": {"r²SCAN_gap_without_the_coupling_eV": 1.38, "r²SCAN_gap_with_the_coupling_eV": 1.29, "valence_top_at": "Γ", "conduction_bottom_at": "Γ", "valence_spin_splitting_meV": 0, "valence_spin_splitting_coefficient_α_eV_Å": 0, "conduction_spin_splitting_meV": 0, "conduction_spin_splitting_coefficient_α_eV_Å": 0}, "ground_state": {"method": "r²SCAN+rVV10", "program": "dft", "energy_above_hull_meV_per_atom": 34, "magnetic_order": "none"}, "notes_on_the_results": {"notes": ["Without the coupling, the valence edge at Γ has three levels within 289 meV. With it, the second pair of levels there lies 151 meV lower than the first, and the third 414 meV lower. The closest fit to one threefold level has a split-off energy of 201 meV, with the reverse of the coupling's sign in p orbitals. That doesn't count as a value, since unrelated levels can fit an energy so far under their spread by chance.", "Without the coupling, the conduction edge isn't a threefold level that lies clear of the other bands, so it gets no split-off energy."]}, "run_times": {"this_property": ["r²SCAN single point, 2 runs (14 atoms): 12 s (3×3×3 k-mesh) and 24 s (5×5×5 k-mesh) on 4 vCPUs (AMD EPYC).", "r²SCAN single point with band energies (14 atoms, 3×3×3 k-mesh, bands at 50 k-points): 11 s on 16 vCPUs (AMD EPYC).", "r²SCAN single point with band energies (14 atoms, 3×3×3 k-mesh, bands at 3 k-points): 11 s on 4 vCPUs (AMD EPYC).", "r²SCAN+SOC single point with band energies (14 atoms, 3×3×3 k-mesh, with a search for the band edges over many further k-points): 15 s on 16 vCPUs (AMD EPYC).", "Together these used 10 vCPU-minutes."]}}